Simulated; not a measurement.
{"formula": "MgAl2Te3Se", "space_group": "P1", "property": "spin–orbit splittings at the band edges", "method": {"name": "r²SCAN with spin–orbit coupling", "program": "dft", "known_error": "In our tests on 11 semiconductors with no atom heavier than tellurium, r²SCAN's split-off energies were typically 5% under the measured ones (in Carrier and Wei, arXiv:cond-mat/0403409), while its gaps are usually too narrow, and its spin splittings have had only one test against measurement (Sakano et al., arXiv:1205.3005)."}, "notes": ["The bands, and so the gap, were made self-consistent with spin–orbit coupling, with no atom moved.", "Coordinates of k are in the reciprocal axes of the conventional cell.", "The remaining notes are on the crystal's structure and ground state.", "The gap in r²SCAN+rVV10 is typically 20 to 30% too narrow, by our tests.", "With spin–orbit coupling a gap in r²SCAN+rVV10 is usually too narrow, so it needn't be nearer the real one than the gap without."], "structure": {"cell": {"a": 6.065, "b": 6.126, "c": 7.12, "alpha": 115.15, "beta": 113.92, "gamma": 90.99}, "sites": [["Mg", "1a", 0, 0, 0], ["Al", "1a", 0.5259, 0.5261, 0.0039], ["Al", "1a", 0.7603, 0.286, 0.5198], ["Te", "1a", 0.1463, 0.1438, 0.7357], ["Te", "1a", 0.4037, 0.8854, 0.2825], ["Te", "1a", 0.9043, 0.4293, 0.2813], ["Se", "1a", 0.6249, 0.6222, 0.7473]], "relaxed_in": "r²SCAN+rVV10", "starting_structure": "a calculated one from the Open Quantum Materials Database"}, "values": {"r²SCAN_gap_without_the_coupling_eV": 2.61, "r²SCAN_gap_with_the_coupling_eV": 2.42, "valence_top_at": "near k = (0.03, −0.06, 0.04)", "conduction_bottom_at": "Γ", "valence_spin_splitting_meV": 30, "valence_spin_splitting_coefficient_α_eV_Å": 0.28, "conduction_spin_splitting_meV": 0, "conduction_spin_splitting_coefficient_α_eV_Å": 0.16}, "ground_state": {"method": "r²SCAN+rVV10", "program": "dft", "energy_above_hull_meV_per_atom": 10, "magnetic_order": "none"}, "notes_on_the_results": {"notes": ["Without the coupling, neither edge is a threefold level that lies clear of the other bands, so no split-off energy is given.", "Spins at the valence edge: the band's two branches lie 30 meV apart. The edge lies 0.070 Å⁻¹ from Γ, where time reversal makes them meet, and 6.9 meV higher than the band there. Near Γ they part by 2αk, with a linear coefficient α of 0.28 eV Å roughly along [0 1 0] and next to nothing across it. The edge's offset is partly in a direction with less splitting, and parts the levels only as 0.051 Å⁻¹ would at the largest α. The spins keep mostly to one axis, roughly along [3 −1 2]. Their component along it makes up 100% of their squared length, with each direction of k weighted by its splitting squared. Rashba's pattern makes up 34% of the spins' squared length, with the same weights.", "Spins at the conduction edge: the band's two branches lie within 1 meV of each other. Near Γ they part by 2αk, with a linear coefficient α of 0.16 eV Å roughly along [1 1 0], 0.10 roughly along [3 −2 1], and next to nothing at right angles to both. The spins circle round the point at right angles to k, in Rashba's pattern. Their component along any one axis makes up at most 72% of their squared length, with each direction of k weighted by its splitting squared. Rashba's pattern makes up 93% of the spins' squared length, with the same weights."]}, "run_times": {"this_property": ["r²SCAN single point, 2 runs (7 atoms): 12 s (48 k-points) and 35 s (180 k-points) on 4 vCPUs (AMD EPYC).", "r²SCAN single point with band energies (7 atoms, 48 k-points, bands at 197 k-points): 13 s on 16 vCPUs (AMD EPYC).", "r²SCAN single point with band energies, 2 runs (7 atoms, 48 k-points): 18 s (bands at 30 k-points) and 23 s (bands at 82 k-points) on 4 vCPUs (AMD EPYC).", "r²SCAN+SOC single point with band energies (7 atoms, 48 k-points, with a search for the band edges over many further k-points): 26 s on 16 vCPUs (AMD EPYC).", "Together these used 16 vCPU-minutes."]}}